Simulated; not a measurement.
{"formula": "Sc3Co2Ga9", "space_group": "Immm", "property": "orbital make-up of the electronic states", "method": {"name": "r²SCAN, with Löwdin's projections of the states", "program": "our DFT code", "known_error": "In our tests on 61 crystals, our DFT code and VASP agreed within 0.05 eV on a centre and 1 point on a share nine times in ten, but another choice of orbitals often changes a share by 10 to 60% of itself, and typically moves a centre by 0.1 eV, or by 0.3 for an early metal's d and 0.7 for a metal's p."}, "notes": ["Our DFT code projects the states on free atoms' orbitals, made orthogonal by Löwdin's method, and our own script averages over energy, so counts and shares are approximate.", "A shell's centre is the mean energy of the middle 80% of its filled states, over all its element's atoms, and its marks are the means around their 10% and 90% points. Its count includes its share of the bonds, so a formally empty shell has one too.", "Energies are from the Fermi level, and states are counted down to −12 eV, or −17 for Sc 3d, Ga 4s and Ga 4p. A shell may have gaps between its marks, so its centre is a mean and needn't be a level. Weight in a distant band can pull a mark far out, and the centre too.", "Densities of states are of both spins, and are converged to about 5%, except beside narrow peaks and in dips. Those at the Fermi level are averaged over about 0.1 eV, so beside a steep edge they take in its tail.", "The rest of the states lies in shells that aren't named, such as most elements' outer s, or in no orbital, as between the atoms. Most metals' empty p shells aren't projected on, so their neighbours' counts and shares take in part of that weight.", "The d shell of Sc is wide enough to take in part of the neighbours' states, so its weight in the filled states and at the Fermi level can be too high.", "The remaining notes are on the crystal's structure and ground state.", "r²SCAN puts the magnetic metals Cr, Fe and Co too low in energy beside many of their compounds, so one that has been made can seem unstable, most of all where that element is among its competing phases.", "r²SCAN can give a metal moments that are too large, or that the real one lacks, and can choose the wrong order."], "structure": {"cell": {"a": 4.048, "b": 9.271, "c": 11.744}, "sites": [["Sc", "2a", 0, 0, 0], ["Sc", "4i", 0, 0, 0.3027], ["Co", "4h", 0, 0.169, 0.5], ["Ga", "2d", 0.5, 0, 0.5], ["Ga", "8l", 0, 0.2864, 0.1339], ["Ga", "8l", 0, 0.3659, 0.3524]], "relaxed_in": "r²SCAN", "starting_structure": "a calculated one from the Alexandria database"}, "values": {"filled_shells": {"Sc 3d": {"electrons_per_atom": 1.9, "centre_eV": -2.16, "lower_mark_eV": -6.5, "upper_mark_eV": -0.5}, "Co 3d": {"electrons_per_atom": 8.0, "centre_eV": -1.86, "lower_mark_eV": -3.4, "upper_mark_eV": -0.7}, "Ga 4s": {"electrons_per_atom": 1.0, "centre_eV": -7.47, "lower_mark_eV": -10.7, "upper_mark_eV": -3.0}, "Ga 4p": {"electrons_per_atom": 2.3, "centre_eV": -3.98, "lower_mark_eV": -8.8, "upper_mark_eV": -1.1}}, "states_at_the_fermi_level_per_eV_per_atom": 0.19, "mean_states_per_eV_per_atom_in_ranges_from_the_fermi_level": {"−1.5 to 0 eV": 0.57, "−0.3 to 0 eV": 0.25, "0 to 0.3 eV": 0.19, "0 to 1.5 eV": 0.46}, "shares_at_the_fermi_level_percent": {"Sc 3d": 36, "Co 3d": 28, "Ga 4p": 28, "Ga 4s": 4, "the rest": 4}, "states_at_the_fermi_level_per_eV_per_atom_of_its_element": {"Sc 3d": 0.32, "Co 3d": 0.38, "Ga 4s": 0.011, "Ga 4p": 0.084}}, "ground_state": {"method": "r²SCAN", "program": "our DFT code", "energy_above_hull_meV_per_atom": 32, "magnetic_order": "antiferromagnetic"}, "notes_on_the_results": {"notes": ["Within 1.5 eV of the Fermi level the density of states, per eV and atom and averaged over about 0.1 eV, is highest (0.86) at the lower end of that range. Within 1.5 eV of the Fermi level it is lowest (0.18) at +0.15 eV."]}, "run_times": {"this_property": ["Our DFT code, r²SCAN single point with density of states (28 atoms, 243 k-points, 1,445-point k-mesh for the density of states, spin-polarised): 6.7 min on 16 vCPUs (AMD EPYC)."]}}